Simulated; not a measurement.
{"formula": "YZnGa", "space_group": "Imm2", "property": "relaxed structure and formation energy", "method": {"name": "r²SCAN", "program": "dft", "known_error": "On alloys and other crystals with few anions or none in our tests, it missed measured formation enthalpies by 0.05 eV per atom and volumes by 1.5% on average. Its competing phases and elements may have used any of our builds. Put on one zero, their energies agreed within 0.13 meV per atom in nine of ten, but about one magnetic run in fifty ended in another state."}, "notes": ["A learned potential took the relaxation's first steps, and DFT finished it. No distortion of lower symmetry was looked for, except any that an order of spins or orbitals brings, so the crystal may be unstable against one.", "The hull is built from a list of measured and predicted phases of these elements, in the same method. Most of those were relaxed by a learned potential and then loosely by DFT, which in a few left the potential's cell as it was.", "In our tests the cohesive energies of 22 transition metals missed by 0.4 eV per atom on average, and a compound carries its elements' errors in proportion.", "The states at the Fermi level are averaged over about 0.1 eV.", "A label such as Y1 counts that element's sites, in the structure's order.", "The formation energy is relative to hcp Y (ferromagnetic in r²SCAN, unlike the real metal; the moments lower that metal by about 40 meV per Y atom), hcp Zn and α-Ga."], "caution": "Some of these results are doubtful; see the notes after them.", "structure": {"cell": {"a": 4.344, "b": 7.355, "c": 7.534}, "sites": [["Y", "2a", 0, 0, 0], ["Y", "2b", 0, 0.5, 0.0023], ["Zn", "4d", 0, 0.2473, 0.3346], ["Ga", "4d", 0, 0.2509, 0.6676]], "relaxed_in": "r²SCAN", "before_relaxation": {"source": "a calculated one from the Alexandria database", "space_group": "Imm2", "cell": {"a": 4.414, "b": 7.233, "c": 7.63}, "sites": [["Y", "2a", 0, 0, 0], ["Y", "2b", 0, 0.5, 0.0347], ["Zn", "4d", 0, 0.2162, 0.3493], ["Ga", "4d", 0, 0.2666, 0.6813]]}}, "values": {"formation_energy_eV_per_atom": -0.639, "energy_above_hull_meV_per_atom": 38, "cohesive_energy_eV_per_atom": 3.45, "band_gap_eV": 0.0, "states_at_fermi_level_per_eV_per_atom": 0.57, "unenhanced_sommerfeld_coefficient_mJ_per_K2_per_mol_of_atoms": 1.33, "density_g_per_cm3": 6.18, "volume_Å3_per_atom": 20.06, "magnetic_order": "none", "dimensions_of_bonding": 3, "is_polar": false, "nearest_neighbours_Å": {"Zn–Ga": 2.51, "Y–Zn": 3.1}, "neighbours": {"Y1": "6 Zn (2 at 3.11 and 4 at 3.12 Å), 6 Ga at 3.11 Å and 2 Y at 3.68 Å", "Y2": "6 Zn (4 at 3.10 and 2 at 3.12 Å), 6 Ga (4 at 3.11 and 2 at 3.12 Å) and 2 Y at 3.68 Å", "Zn": "3 Ga at 2.51 Å and 6 Y (2 at 3.10, 1 at 3.11 and 3 at 3.12 Å)", "Ga": "3 Zn at 2.51 Å and 6 Y (5 at 3.11 and 1 at 3.12 Å)"}, "shortest_distances_of_other_pairs_Å": {"Zn–Zn": 3.64, "Ga–Ga": 3.66}, "lowest_mixture_of_other_formulas": [{"formula": "Y3Zn2Ga4", "space_group": "C2/m", "share_of_atoms": 0.5, "formation_energy_eV_per_atom": -0.684, "structure_is_from": "Alexandria"}, {"formula": "Y3Zn4Ga2", "space_group": "C2/m", "share_of_atoms": 0.5, "formation_energy_eV_per_atom": -0.582, "structure_is_from": "Alexandria"}], "energy_above_that_mixture_meV_per_atom": -6}, "notes_on_the_results": {"notes": ["The crystal's structure is within 0.1 Å of space group P-6m2.", "The crystal lies 38 meV per atom above another structure of this formula, one built by analogy with a form of ErZnGa, in space group P6_3mc. That structure has a formation energy of −0.677 eV per atom and 19.9 Å³ per atom, and is listed with 6 atoms in its primitive cell. On its own mesh of k-points, that structure's gap is zero in r²SCAN.", "Another structure of this formula, one from the Materials Project in space group P6_3/mmc, lies 13 meV per atom below the crystal.", "No lower state came from starting with parallel or opposed spins."]}, "run_times": {"relaxation_and_ground_state": ["The learned potential PET-MAD, first guess at the structure, which DFT may not use (6 atoms): 10 s on 4 vCPUs (AMD EPYC).", "r²SCAN single point, 14 runs: from 12 s (6 atoms, 288 k-points, light settings) to 76 s (6 atoms, 768 k-points, spin-polarised) on 4 vCPUs (Intel Xeon), summing to 5.9 min.", "r²SCAN single point, 4 runs (12 atoms, spin-polarised, light settings): from 11 s (144 k-points) to 28 s (160 k-points) on 16 vCPUs (Intel Xeon), summing to 64 s.", "r²SCAN relaxation, 2 runs (6 atoms): 11 s (320 k-points, spin-polarised, 6 steps) and 27 s (768 k-points, 9 steps) on 16 vCPUs.", "r²SCAN single point with band energies (6 atoms, 360 k-points, bands at 317 k-points): 18 s on 16 vCPUs (Intel Xeon).", "Together these used 56 vCPU-minutes."]}}